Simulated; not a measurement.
{"formula": "C17H11NO", "space_group": "Pc", "property": "Bader charges", "method": {"name": "r²SCAN+rVV10, with Bader's analysis of the density", "program": "our DFT code", "known_error": "In our tests on over 100 crystals, our DFT code's and VASP's mean charges of an element differed by 0.01 e in the median, and by about 0.3 e at most, in perchlorates, where our DFT code's match a calculation with all the electrons."}, "notes": ["Sites are numbered by element in the order of the structure's list, and are given only where an element's atoms differ by 0.05 e or more.", "A Bader charge is not an oxidation state: in a salt it's usually smaller, and in an alloy it also counts how the atoms share the space.", "Our own script averages the atoms' charges, and gives any maximum of the density on a bond between two like atoms of a non-metal or metalloid to those atoms."], "caution": "The crystal's structure or ground state is in some doubt; see the notes after the results.", "values": {"mean_charges_e": {"C": 0.1, "H": 0.06, "O": -1.15, "N": -1.29}, "charges_of_unlike_sites_e": {"C1": -0.02, "C2": -0.03, "C3": 0.11, "C4": 0.0, "C5": -0.04, "C6": -0.04, "C7": 0.93, "C8": -0.03, "C9": -0.02, "C10": -0.03, "C11": -0.01, "C12": -0.01, "C13": -0.03, "C14": 0.44, "C15": 0.46, "C16": 0.04, "C17": 0.02, "H1": 0.07, "H2": 0.04, "H3": 0.06, "H4": 0.04, "H5": 0.05, "H6": 0.04, "H7": 0.12, "H8": 0.14, "H9": 0.07, "H10": 0.05, "H11": 0.04}, "mean_basin_volumes_Å3": {"C": 10.4, "H": 6.5, "O": 14.7, "N": 21.5}}, "structure": {"cell": {"a": 3.727, "b": 5.708, "c": 26.777, "beta": 91.3}, "sites": [["C", "2a", 0, -0.0113, 0], ["C", "2a", 0.0118, 0.06, 0.5507], ["C", "2a", 0.1049, 0.2626, 0.9285], ["C", "2a", 0.1274, 0.2034, 0.9821], ["C", "2a", 0.1488, 0.1031, 0.0847], ["C", "2a", 0.2707, 0.3646, 0.0166], ["C", "2a", 0.265, 0.4784, 0.9147], ["C", "2a", 0.2793, 0.3151, 0.0673], ["C", "2a", 0.6202, 0.0873, 0.7115], ["C", "2a", 0.6771, 0.2558, 0.6754], ["C", "2a", 0.7224, 0.0166, 0.8074], ["C", "2a", 0.7309, 0.1359, 0.7608], ["C", "2a", 0.8402, 0.4707, 0.6872], ["C", "2a", 0.8823, 0.1628, 0.8421], ["C", "2a", 0.8971, 0.3528, 0.7712], ["C", "2a", 0.9374, 0.1234, 0.8938], ["C", "2a", 0.9541, 0.4766, 0.2357], ["H", "2a", 0.0817, 0.312, 0.2454], ["H", "2a", 0.1514, 0.0639, 0.1244], ["H", "2a", 0.3736, 0.4691, 0.5036], ["H", "2a", 0.3887, 0.4434, 0.0934], ["H", "2a", 0.4925, 0.078, 0.202], ["H", "2a", 0.5911, 0.2212, 0.6371], ["H", "2a", 0.6143, 0.1539, 0.316], ["H", "2a", 0.8217, 0.0407, 0.4057], ["H", "2a", 0.8885, 0.1409, 0.4745], ["H", "2a", 0.8792, 0.4018, 0.1578], ["H", "2a", 0.9112, 0.2272, 0.5636], ["O", "2a", -0.0096, 0.3691, 0.8204], ["N", "2a", 0.4079, 0.3461, 0.4064]], "relaxed_in": "r²SCAN+rVV10", "starting_structure": "a measured one from the Crystallography Open Database"}, "ground_state": {"method": "r²SCAN+rVV10", "program": "our DFT code", "energy_above_hull_meV_per_atom": 239, "magnetic_order": "none"}, "notes_on_the_results": {"notes": ["The remaining notes are on the crystal's structure and ground state.", "In our tests on crystals of molecules, so narrow a gap in r²SCAN+rVV10 was typically 25 to 40% narrower than HSE06's, which may itself be too narrow."]}, "run_times": {"this_property": ["Our DFT code, r²SCAN+rVV10 single point with Bader charges (60 atoms, 70 k-points): 44 s on 16 vCPUs (Intel Xeon)."]}}